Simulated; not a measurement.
{"formula": "InTi4N3", "space_group": "P6_3/mmc", "property": "surface energy and work function", "of": {"face": "(0 0 0 1)", "terminations": ["Ti, with N at 1.12 Å beneath it as cut", "In, with Ti at 2.41 Å beneath it as cut"]}, "method": {"name": "r²SCAN on a slab", "program": "dft", "known_error": "In our r²SCAN tests, work functions were 0.2 eV too low on average and up to 0.7 (37 faces of 16 crystals), and five elements' mean surface energies within 21% of measurement; compounds' are untested."}, "notes": ["The surface stress is rough: in our test on one face of a metal, it went from 0.8 to 1.9 N/m with the mesh and the thickness.", "The cut breaks 38.0 In–Ti (2.97 Å) bonds per nm², for the two new faces together.", "The slab's two sides differ, so its energy and stress are their means, and any pair of numbers is in the order of the terminations.", "The slab is bare and stoichiometric. A learned potential (PET-OMat) chose its cut and starting positions, from which r²SCAN relaxed it, with its middle held. A reconstruction may have been missed, and no other thickness was tried."], "structure": {"cell": {"a": 3.02, "c": 23.909}, "sites": [["In", "2c", "1/3", "2/3", 0.25], ["Ti", "4e", 0, 0, 0.1492], ["Ti", "4f", "1/3", "2/3", 0.0523], ["N", "2a", 0, 0, 0], ["N", "4f", "1/3", "2/3", 0.6026]], "relaxed_in": "r²SCAN", "starting_structure": "a calculated one, made by putting other elements into a structure from the Materials Project or the Crystallography Open Database and relaxing it with the learned potential PET-OMat", "slab": {"atoms": 16, "thickness_A": 23.9, "surface_cell": {"a": 3.02, "b": 3.02, "gamma": 120.0}}}, "values": {"mean_surface_energy_J_per_m2": 1.98, "work_function_eV": [4.8, 3.84], "mean_tensile_surface_stress_averaged_over_directions_N_per_m": 2.2, "outer_atoms_move_out_from_slab_middle_A": [{"Ti": -0.02}, {"In": 0.06}]}, "ground_state": {"method": "r²SCAN", "program": "dft", "energy_above_hull_meV_per_atom": 0, "magnetic_order": "none"}, "notes_on_the_results": {"notes": ["Another cut of this face gives 1.78 J/m²."]}, "run_times": {"this_property": ["The learned potential PET-OMat, first guess at the structure, which DFT may not use (16 atoms): 10 s on 4 vCPUs (Intel Xeon).", "The learned potential PET-OMat, screening and relaxations of candidate slabs, 4 runs: from 33 s (at most 112 atoms, 1 face) to 2.2 min (at most 200 atoms, 4 faces) on 16 vCPUs, summing to 5.2 min.", "r²SCAN relaxation in a fixed cell, 2 runs (64 atoms, 24 k-points, cell with vacuum): 6 s (5 steps) and 10 s (7 steps) on one H100 GPU.", "r²SCAN relaxation in a fixed cell (16 atoms, 144 k-points, cell with vacuum, 5 steps): 15 s on 16 vCPUs (Intel Xeon).", "r²SCAN relaxation in a fixed cell (32 atoms, 84 k-points, cell with vacuum, 5 steps): 2.2 min on 4 vCPUs (Intel Xeon 6975P-C).", "r²SCAN single point, 3 runs: from 21 s (16 atoms, 324 k-points, cell with vacuum) to 83 s (64 atoms, 54 k-points, cell with vacuum) on 16 vCPUs, summing to 2.6 min.", "r²SCAN single point, 4 runs: from 20 s (16 atoms, 972 k-points) to 4.1 min (16 atoms, 1,350 k-points) on 4 vCPUs, summing to 9.4 min.", "r²SCAN single point (64 atoms, 54 k-points, cell with vacuum): 9 s on one H100 GPU.", "Together these used 2.9 vCPU-hours and 25 s of an H100.", "These runs were for 4 cuts of its faces together."]}}